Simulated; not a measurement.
{"formula": "CuPdF4", "space_group": "P2_1/c", "property": "band gap", "method": {"name": "HSE06, without phonons or spin–orbit coupling", "program": "dft", "known_error": "In our tests on 44 magnetic insulators of 3d metals, HSE06 missed the measured gap, mostly an edge of absorption, by 0.7 eV on average, and was usually too wide."}, "notes": ["The least direct gap is taken within one spin.", "HSE06's band edges were sought on its k-mesh, at points where the ground state's bands lie at or near their edges, and where its own levels pointed to a narrower gap. So a place that symmetry doesn't fix is usually taken from those bands, and is only rough.", "Excitations within a partly filled d shell can absorb light far below this gap.", "Coordinates of k are in the reciprocal axes of the conventional cell.", "The remaining notes are on the crystal's structure and ground state.", "r²SCAN can choose the wrong magnetic order, or give one to a crystal that really has none."], "caution": "The crystal's structure or ground state is in some doubt; see the notes after the results.", "structure": {"cell": {"a": 5.323, "b": 4.39, "c": 6.949, "beta": 105.1}, "sites": [["Cu", "2a", 0, 0, 0], ["Pd", "2d", 0.5, 0, 0.5], ["F", "4e", 0.1489, 0.1818, 0.3763], ["F", "4e", 0.3331, 0.6623, 0.6075]], "relaxed_in": "r²SCAN", "starting_structure": "a calculated one from the Open Quantum Materials Database"}, "values": {"band_gap_eV": 2.73, "gap_type": "between opposite spins", "valence_top_at": "Γ", "conduction_bottom_at": "near k = (0.18, 0, −0.49)", "least_direct_gap_eV": 2.82, "least_direct_gap_at": "Γ", "sizes_of_the_largest_moments_within_atomic_spheres_μB": {"Cu": 0.81}}, "ground_state": {"method": "r²SCAN", "program": "dft", "energy_above_hull_meV_per_atom": 57, "band_gap_eV": 0.62, "magnetic_order": "ferromagnetic", "kind_of_order_is_decided_in_this_method": false}, "notes_on_the_results": {"notes": ["The valence top is in the majority spin, and the conduction bottom in the other.", "The remaining notes are on the crystal's structure and ground state.", "The magnetic order is undecided, since the lowest states are too close to rank with confidence.", "The gap depends on the order: in r²SCAN and on the same k-points, another state, with opposed spins and no net moment, has a gap that is 0.20 eV wider."]}, "run_times": {"this_property": ["HSE06 single point with band energies (12 atoms, 48 k-points, bands at 6 k-points, spin-polarised): 47 s on 16 vCPUs (AMD EPYC)."]}}